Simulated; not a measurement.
{"formula": "La2OSeF2", "space_group": "R-3m", "property": "electric field gradients and quadrupole couplings", "method": {"name": "r²SCAN", "program": "dft", "known_error": "In our tests on 74 crystals, 83 quadrupole couplings of various elements lay typically 10% from the measured ones, and within 25% four times in five, though small ones can be far off."}, "notes": ["The gradients are for atoms at rest. Vzz is the tensor's principal value of largest size. A coupling is the size of eQVzz/h, for the isotope's tabulated quadrupole moment Q (Stone, IAEA, INDC(NDS)-0833, 2021). A site's number counts its element's sites in the structure's order.", "The remaining notes are on the crystal's structure and ground state.", "The gap in r²SCAN is typically 20 to 30% too narrow, by our tests."], "caution": "The crystal's structure or ground state is in some doubt; see the notes after the results.", "values": {"sites": {"La1": {"Vzz_1e21_V_per_m2": -2.9, "asymmetry": 0.0, "Vzz_axis": "along c (towards a neighbouring O)", "isotope": "139La", "quadrupole_coupling_size_MHz": 14.4, "highest_NQR_line_MHz": 3.09}, "La2": {"Vzz_1e21_V_per_m2": 7.54, "asymmetry": 0.0, "Vzz_axis": "along c (towards a neighbouring F)", "isotope": "139La", "quadrupole_coupling_size_MHz": 37.6, "highest_NQR_line_MHz": 8.05}, "O": {"Vzz_1e21_V_per_m2": -1.67, "asymmetry": 0.0, "isotope": "17O", "quadrupole_coupling_size_MHz": 1.03, "highest_NQR_line_MHz": 0.31}, "Se": {"Vzz_1e21_V_per_m2": 1.69, "asymmetry": 0.0}, "F1": {"Vzz_1e21_V_per_m2": -2.71, "asymmetry": 0.0}, "F2": {"Vzz_1e21_V_per_m2": 1.67, "asymmetry": 0.0}}}, "structure": {"cell": {"a": 4.154, "c": 44.635}, "sites": [["La", "6c", 0, 0, 0.1332], ["La", "6c", 0, 0, 0.2934], ["O", "6c", 0, 0, 0.1862], ["Se", "6c", 0, 0, 0.4207], ["F", "6c", 0, 0, 0.0358], ["F", "6c", 0, 0, 0.348]], "relaxed_in": "r²SCAN", "starting_structure": "a calculated one from the Open Quantum Materials Database"}, "ground_state": {"method": "r²SCAN", "program": "dft", "energy_above_hull_meV_per_atom": 16, "magnetic_order": "none"}, "notes_on_the_results": {"notes": ["The remaining notes are on the crystal's structure and ground state.", "The crystal lies 16 meV per atom above another structure of this formula, one from OQMD in space group P6_3/m."]}, "run_times": {"this_property": ["r²SCAN single point with electric field gradients (12 atoms, 196 k-points): 6 s on 4 vCPUs (AMD EPYC)."]}}